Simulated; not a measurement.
{"formula": "K2O2", "space_group": "Cmce", "property": "point defect", "of": {"defect": "K vacancy"}, "method": {"name": "r²SCAN supercell at one k-point, searched from several starting structures in PBEsol, corrected for its size, and set against HSE06's band edges", "program": "VASP 6.6.1, with our DFT code for the band edges and the permittivity, and pydefect 0.10.1 for the correction"}, "notes": ["Charges from +3 to −1 were calculated, in a supercell of 48 atoms whose images lie 9.5 Å apart. There, at one mean-value k-point, away from Γ, VASP relaxed twelve defect structures with PBEsol, and then, with r²SCAN, the best at each charge that the defect held. A relaxation stops, often at its first step in the second functional, once it is predicted to gain under 4 meV more in the first or 8 meV in the second, and that gain is counted. One that runs out of steps may have up to 50 meV left. The size correction (after Kumagai and Oba) uses a static permittivity of 5.6 to 5.7 by axis.", "The remaining notes are on the crystal's structure and ground state.", "The gap in r²SCAN is typically 20 to 30% too narrow, by our tests."], "caution": "Some of these results are doubtful; see the notes after them.", "values": {"stable_charges": null, "transition_levels": null, "formation_energy_with_fermi_level_at_valence_band_top_eV": null, "formation_energy_with_fermi_level_in_mid_gap_eV": null}, "structure": {"cell": {"a": 6.694, "b": 6.961, "c": 6.45}, "sites": [["K", "8e", 0.25, 0.159, 0.25], ["O", "8f", 0, 0.0874, 0.5687]], "relaxed_in": "r²SCAN", "starting_structure": "a measured one from the Crystallography Open Database"}, "ground_state": {"method": "r²SCAN", "program": "our DFT code", "energy_above_hull_meV_per_atom": 0, "magnetic_order": "none"}, "notes_on_the_results": {"notes": ["The band edges are HSE06's, by our DFT code, 4.1 eV apart. Aligned by the mean electrostatic potential, HSE06's valence-band top lies 0.80 eV below r²SCAN's, and its conduction-band bottom 0.41 eV above r²SCAN's, whose gap is 2.91 eV with the supercell's settings. Unless it is said below, a deep level stays put while those edges move, so its depth changes by that edge's shift.", "The defect's levels aren't settled, since at a charge of +3, +1, 0 and −1 a run didn't finish or didn't settle.", "The study goes on without counting those runs of the defect, so none of the numbers below is settled. That leaves no calculated state at a charge of +3 and +1, though one there may be stable. It may lie far lower, so any formation energy below may be far too high, and any charge beyond those that were calculated is a guess. As the Fermi level rises through the gap, the defect's charge goes from 0 to −1. (0/−1) lies 2.08 eV above the valence-band top and 2.05 eV below the conduction-band bottom: its hole traps itself on a bonded pair of O that were 1.51 Å apart. That comes from the closed shell's own orbital, counted from the band edge, which avoids the self-interaction that spreads such a carrier. This level moves with that edge, so HSE06's shift is no part of its depth.", "At a charge of −1, its 6 nearest O (at first 2.67 to 2.70 Å away) move about 0.15 Å outwards. At a charge of 0 the defect has the trapped hole. It is shared by two O that were already bonded, and hold 45% of its orbital each. Their bond shortens from 1.51 to 1.36 Å. The first O's 5 bonds to K, of 2.60 to 2.68 Å, lengthen by between 0.10 and 0.14 Å.", "Formation energy, not settled: 0.46 eV with the Fermi level in mid-gap (0.46 eV at the valence-band top and −1.58 eV at the conduction-band bottom), under the conditions of growth that favour the defect most, with a chemical potential, counted from the element at 0 K, of −1.26 eV for K, in equilibrium with O₂ gas at 1000 K and 1 bar. Under the conditions that favour it least, it costs 0.12 eV more. Where the energy is below zero, the defect would form until it had moved the Fermi level.", "At a charge of 0 the defect can capture an electron from the conduction-band bottom, which frees 2.05 eV. Its luminescence isn't settled, since its levels aren't, so these numbers are only for information. The atoms then move, by 2.0 amu^½ Å in mass-weighted distance, and give 1.04 eV to phonons, so the emission peaks at 1.01 eV. Of that relaxation, 0.42 eV is the correction for the cell's size, mostly for the ions' polarisation beyond it. The motion and its forces are only those within the cell. By the forces that set off that motion, the phonons' mean energy is 102 meV, and so the Huang–Rhys factor is 10. That makes the band 0.77 eV wide at half its height in the cold, and 0.78 eV at 300 K. The two states' parabolas cross 0.24 eV up, which is the classical barrier to capture without light. Any error in HSE06's gap passes into these energies.", "At a charge of +3 and −1 at least one starting structure didn't settle, or rearranged the whole cell, and is left out."], "on_the_method": {"known_error": "This sort of defect wasn't checked systematically, but donors' levels deeper than 0.1 eV were 0.4 eV from measured ones on average, and anion vacancies' 0.6 eV; formation energies were 0.5 eV off for Schottky and Frenkel pairs, nearly all in halides, and a like calculation of neutral oxygen vacancies was 0.8 eV off."}}, "run_times": {"this_property": ["Our DFT code, r²SCAN single point (8 atoms, 72 k-points): 6 s on 4 vCPUs (AMD EPYC).", "Our DFT code, HSE06 single point with band energies (8 atoms, 64 k-points, bands at 2 k-points): 25 s on 16 vCPUs (AMD EPYC).", "Our DFT code, r²SCAN single point with band energies (8 atoms, 180 k-points, bands at 4 k-points): 7 s on 4 vCPUs (AMD EPYC).", "Our DFT code, r²SCAN DFPT Γ-point phonons, permittivity and Born charges with their ground state (8 atoms, 72 k-points, further k-points of its own for the field's response): 13 s on 16 vCPUs (AMD EPYC).", "pydefect, finite-size charge corrections, 22 runs: 2 to 5 s each on 4 vCPUs, summing to 60 s.", "Its runs, timed or not, include those on the perfect crystal, and any on an element, but not those behind its hull of competing phases."]}}